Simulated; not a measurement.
{"formula": "Y3Sc3RuTe2", "space_group": "P-62m", "property": "electric field gradients and quadrupole couplings", "method": {"name": "r²SCAN", "program": "dft", "known_error": "In our tests on 74 crystals, none a known magnet or with a U, 83 quadrupole couplings lay typically 10% from the measured ones, but small ones can be far off, and in four salts with nearly degenerate d orbitals Fe's Mössbauer splittings were mostly 1.6 to 3 times too large."}, "notes": ["The gradients are for atoms at rest. Vzz is the tensor's principal value of largest size. A coupling is the size of eQVzz/h, for the isotope's tabulated quadrupole moment Q (Stone, IAEA, INDC(NDS)-0833, 2021).", "Spin–orbit coupling is left out, which can move the gradients at and beside Te. In our tests it moved some heavy elements' by next to nothing, and Bi's in Bi₂Se₃ by over half.", "The gradients are those of the magnetic state, whose order, uneven filling of the orbitals or slight distortion can give a site a gradient or an asymmetry that the structure's symmetry forbids. Where it makes a site's atoms differ, the largest is given. An NQR line leaves out the hyperfine field of that order, which would split it."], "caution": "Some of these results are doubtful; see the notes after them.", "values": {"sites": {"Y": {"Vzz_1e21_V_per_m2": -6.2, "asymmetry": 0.7}, "Sc": {"Vzz_1e21_V_per_m2": -2.34, "asymmetry": 0.61, "Vzz_axis": "along c", "isotope": "45Sc", "quadrupole_coupling_size_MHz": 12.4, "highest_NQR_line_MHz": 2.56}, "Ru": {"Vzz_1e21_V_per_m2": 8.36, "asymmetry": 0.0, "isotope": "101Ru", "quadrupole_coupling_size_MHz": 93.0, "highest_NQR_line_MHz": 27.9}, "Te": {"Vzz_1e21_V_per_m2": -9.77, "asymmetry": 0.0}}}, "structure": {"cell": {"a": 7.982, "c": 4.014}, "sites": [["Y", "3f", 0.3909, 0, 0], ["Sc", "3g", 0.7732, 0, 0.5], ["Ru", "1a", 0, 0, 0], ["Te", "2d", "1/3", "2/3", 0.5]], "relaxed_in": "r²SCAN", "starting_structure": "a calculated one from the Open Quantum Materials Database"}, "ground_state": {"method": "r²SCAN", "program": "dft", "energy_above_hull_meV_per_atom": 0, "magnetic_order": "ferromagnetic", "kind_of_order_is_decided_in_this_method": false}, "notes_on_the_results": {"notes": ["At Y, Ru and Te, a coarser mesh of k-points may change the gradient by up to a quarter, or by 0.04 × 10²¹ V/m² where it is small.", "The remaining notes are on the crystal's structure and ground state.", "The magnetic order is undecided, since a rougher run with opposed spins, which are slight within the atomic spheres, ended near or below parallel spins and wasn't followed up. DFT often gives a metal weak moments that the real one lacks, so this one's may not be real."]}, "run_times": {"this_property": ["r²SCAN single point with electric field gradients, 2 runs (9 atoms, spin-polarised): 48 s (1,024 k-points) and 84 s (2,420 k-points) on 16 vCPUs (AMD EPYC)."]}}